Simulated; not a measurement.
{"formula": "YSI", "space_group": "Pmmn", "property": "band gap", "method": {"name": "HSE06, without phonons or spin–orbit coupling, but for the values that name the coupling", "program": "dft", "known_error": "In our tests on 150 semiconductors to which it gave 1 to 4 eV, HSE06 missed the measured gap by 0.3 eV on average, and was up to about 1 eV too narrow in ionic ones."}, "notes": ["HSE06's band edges were sought on its k-mesh, at points where the ground state's bands lie at or near their edges, and where its own levels pointed to a narrower gap. So a place that symmetry doesn't fix is usually taken from those bands, and is only rough.", "The change that spin–orbit coupling makes to the gap is from HSE06 made self-consistent with it.", "In our tests on 16 gaps under 4 eV, HSE06 with the coupling was 0.2 eV narrower than measured on average, and it can be 1 eV narrower in an ionic crystal.", "Coordinates of k are in the reciprocal axes of the conventional cell."], "values": {"band_gap_eV": 3.52, "gap_type": "indirect, but nearly direct", "valence_top_at": "near k = (0, 0.39, 0.5)", "conduction_bottom_at": "Γ", "least_direct_gap_eV": 3.55, "least_direct_gap_at": "Γ", "band_gap_with_spin_orbit_eV": 3.36, "gap_type_with_spin_orbit": "direct, or nearly so", "least_direct_gap_with_spin_orbit_eV": 3.36}, "structure": {"origin_choice": 2, "cell": {"a": 4.172, "b": 5.341, "c": 9.163}, "sites": [["Y", "2a", 0.25, 0.25, 0.1221], ["S", "2b", 0.25, 0.75, 0.0715], ["I", "2b", 0.25, 0.75, 0.6377]], "relaxed_in": "r²SCAN+rVV10", "starting_structure": "a calculated one, made by putting other elements into a structure from the Materials Project or the Crystallography Open Database and relaxing it with the learned potential PET-OMat"}, "ground_state": {"method": "r²SCAN+rVV10", "program": "dft", "energy_above_hull_meV_per_atom": 0, "band_gap_eV": 2.95, "band_gap_with_spin_orbit_eV": 2.81, "magnetic_order": "none"}, "run_times": {"this_property": ["HSE06 single point with band energies, 2 runs (6 atoms): 7 s (16 k-points, bands at 1 k-point) and 25 s (64 k-points, bands at 5 k-points) on 16 vCPUs (AMD EPYC).", "HSE06+SOC single point with band energies (6 atoms, 16 k-points, bands at 1 k-point): 25 s on 16 vCPUs (AMD EPYC).", "Together these used 15 vCPU-minutes."]}}